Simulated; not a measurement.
{"material": "amorphous Sb₂₈Ge₂₁Si₆Te₄₅", "nominal_atomic_percent": {"Ge": 21.0, "Sb": 28.0, "Si": 6.0, "Te": 45.0}, "how_its_cells_were_made": "A learned potential (a NEP) cooled 6 melts of about 100 atoms (starting temperature 1200 K) at 0.7 K/ps, under 0.3 GPa, and another, PET-MAD, annealed them. VASP, in r²SCAN+rVV10 without spin, then relaxed each glass's atoms and volume at 0 K. The melts were cooled under a load, which was chosen to bring six trial glasses near their measured densities. So fast a quench leaves more disorder than a real glass has, and the composition may really crystallise or unmix.", "cell": "Number 2 of 6. One cell's values scatter about the glass's.", "atoms_in_the_cell": {"Ge": 21, "Sb": 28, "Si": 6, "Te": 45}, "structure": {"method": "A learned potential's quench, last relaxed in r²SCAN+rVV10 by our DFT code.", "cubic_cell_side_angstrom": 14.792, "positions_angstrom": {"Ge": [[0.24, 9.08, 14.03], [6.89, 4.6, 2.96], [5.62, 4.29, 13.2], [3.76, 11.28, 12.5], [8.09, 11.5, 1.86], [10.07, 10.42, 7.06], [14.25, 14.3, 7.31], [13.91, 13.77, 3.34], [9.32, 13.92, 8.23], [4.56, 3.68, 10.7], [8.2, 7.93, 7.55], [2.2, 11.82, 10.53], [12.51, 6.33, 13.1], [9.78, 0.53, 3.55], [0.36, 6.37, 4.8], [11.97, 0.61, 10.29], [6.91, 8.91, 14.39], [13.73, 2.42, 10.31], [13.59, 6.84, 10.85], [2.1, 9.19, 6.79], [8.07, 4.66, 13.72]], "Sb": [[4.41, 4.3, 1.98], [10.53, 11.09, 3.1], [1.34, 14.5, 4.86], [10.78, 8.08, 14.16], [7.79, 13.43, 10.52], [0.81, 12.61, 1.55], [7.04, 2.57, 4.7], [13.96, 2.42, 13.02], [0.62, 10.11, 2.96], [1.44, 2.92, 1.46], [12.2, 3.89, 1.48], [1.68, 2.76, 6.45], [8.18, 10.23, 9.01], [7.29, 3.86, 7.22], [9.56, 8.49, 5.27], [2.98, 0.81, 0.22], [8.78, 14.0, 13.17], [4.16, 2.86, 4.48], [4.16, 7.53, 11.62], [1.17, 4.37, 13.77], [11.67, 6.78, 6.3], [0.81, 11.46, 7.41], [3.13, 9.52, 4.29], [5.72, 11.36, 7.79], [13.23, 11.82, 12.03], [6.03, 6.45, 6.71], [10.37, 12.66, 5.55], [3.03, 5.08, 7.65]], "Si": [[11.94, 4.03, 13.6], [4.65, 0.01, 11.67], [11.58, 8.03, 9.98], [7.79, 12.83, 5.13], [8.61, 4.47, 1.28], [11.49, 2.79, 7.22]], "Te": [[9.84, 6.41, 8.97], [11.63, 14.56, 12.8], [3.95, 13.62, 9.57], [13.89, 11.28, 5.06], [13.44, 11.27, 0.1], [10.6, 9.69, 11.6], [6.87, 14.32, 6.97], [0.04, 9.27, 11.31], [13.93, 1.23, 1.33], [14.18, 6.11, 0.4], [6.76, 1.26, 11.04], [4.1, 8.98, 8.48], [3.7, 0.32, 3.39], [5.19, 13.26, 13.6], [11.21, 13.58, 1.9], [2.77, 9.85, 14.45], [8.67, 6.97, 12.66], [2.17, 4.98, 10.34], [4.75, 2.68, 8.03], [12.45, 13.18, 9.06], [2.58, 6.79, 3.55], [12.61, 1.05, 5.77], [12.41, 9.49, 8.02], [14.42, 3.89, 4.84], [10.26, 4.22, 5.5], [7.43, 13.94, 2.82], [5.68, 10.49, 1.6], [0.74, 13.49, 12.07], [9.65, 2.1, 1.26], [6.14, 5.99, 10.31], [9.85, 3.12, 12.5], [13.04, 7.55, 3.86], [0.59, 7.11, 7.33], [0.82, 1.21, 8.92], [8.97, 11.36, 14.17], [6.55, 10.64, 5.11], [9.86, 1.71, 8.97], [4.93, 6.71, 14.34], [3.0, 12.48, 5.94], [5.53, 2.17, 0.42], [10.3, 6.23, 1.87], [6.8, 6.96, 4.0], [5.94, 9.82, 11.92], [2.77, 1.63, 12.23], [12.9, 4.31, 8.74]]}}, "density": {"method": "The volume that VASP's r²SCAN+rVV10 gave after the learned potential's quench.", "known_error": "It was about 4% under the measured density in 32 chalcogenide glasses and films.", "g_per_cm3": 5.56}, "thermal_conductivity": {"method": "Calculated by the harmonic theory of Allen and Feldman, in r²SCAN+rVV10 without spin, by our plane-wave PAW DFT code. That relaxed the cell's atoms again at its volume, to 0.003 eV/Å, and found its force constants by perturbation theory, at 300 eV and Γ. They were interpolated to 4×4×4 wavevectors, with the long-ranged forces of the Born charges. A mode's diffusivity sums its couplings to the others by the heat flux, and we gave that sum's delta function a Gaussian's standard deviation of 0.31 meV, which is four spacings of the lower half of the modes. The modes have Bose–Einstein statistics, and the structure is frozen at every temperature. Anharmonicity, the long free paths of sound waves, any electrons' heat and a film's interfaces are left out.", "known_error": "It usually reads low, and it failed its check on changes. For about 35 chalcogenide glasses and films at room temperature, it gave a median of about 0.75 of the measured value, and 0.6 to 1.15 for eight in ten. Most bulk selenides read about 0.7, as did Ge₂Sb₂Te₅, the best-measured film, while one laboratory's films and two Te-rich glasses mostly read high. It followed the changes among bulk Ge–Ga–Se glasses, but among like tellurides it did worse than assuming none. Other temperatures are unchecked, and many such glasses soften or crystallise below 600 K.", "at_300_k_w_per_m_k": 0.143, "along_x_y_and_z_at_300_k_w_per_m_k": [0.146, 0.141, 0.142], "by_temperature_w_per_m_k": {"100 K": 0.134, "150 K": 0.139, "200 K": 0.142, "250 K": 0.143, "300 K": 0.143, "400 K": 0.144, "500 K": 0.144, "600 K": 0.144}}, "dielectric_response": {"method": "Perturbation theory in r²SCAN+rVV10 by our DFT code, on one shifted k-point, with the ions' part from the harmonic modes at Γ. One soft mode can dominate that part in a cell.", "known_error": "These weren't checked against measurements, and defect levels in a quenched cell's gap can inflate them. In 99 chalcogenide cells the electronic constant was a median 6% above that of a method in VASP, and the static one 9%. In this cell, the program warned that the k-points may be too few for this response.", "electronic_dielectric_constant": 18.5, "static_dielectric_constant": 30.9, "mean_born_charges_e": {"Ge": 1.71, "Sb": 1.71, "Si": 1.55, "Te": -2.07}}, "run_times": ["r²SCAN+rVV10 relaxation, perturbation theory with a field and Allen–Feldman sums in our DFT code (100 atoms): 1,240 s on 16 vCPUs (AMD EPYC)."]}